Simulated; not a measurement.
{"formula": "LiMo2O5(AsO4)", "space_group": "Pmmn", "property": "spin–orbit splittings at the band edges", "method": {"name": "r²SCAN with spin–orbit coupling", "program": "dft", "known_error": "In our tests on 11 semiconductors with no atom heavier than tellurium, r²SCAN's split-off energies were typically 5% under the measured ones (in Carrier and Wei, arXiv:cond-mat/0403409), while its gaps are usually too narrow, and its spin splittings have had only one test against measurement (Sakano et al., arXiv:1205.3005)."}, "notes": ["The bands, and so the gap, were made self-consistent with spin–orbit coupling, with no atom moved.", "The crystal has an inversion, which with time reversal keeps every level twofold, so no band's spins are split.", "Coordinates of k are in the reciprocal axes of the conventional cell.", "The remaining notes are on the crystal's structure and ground state.", "In a wide-gap oxide of Ti, V, Nb, Ta, Mo or W, the gap in r²SCAN is typically 0 to 15% below the measured edge of absorption, by our tests."], "values": {"r²SCAN_gap_without_the_coupling_eV": 3.1, "r²SCAN_gap_with_the_coupling_eV": 3.09, "valence_top_at": "near k = (0, 0.17, 0)", "conduction_bottom_at": "near k = (0, 0.46, 0.5)", "valence_spin_splitting_meV": 0, "valence_spin_splitting_coefficient_α_eV_Å": 0, "conduction_spin_splitting_meV": 0, "conduction_spin_splitting_coefficient_α_eV_Å": 0}, "structure": {"origin_choice": 2, "cell": {"a": 5.462, "b": 7.585, "c": 8.892}, "sites": [["Li", "2a", 0.25, 0.25, 0.1082], ["Mo", "4e", 0.25, 0.0398, 0.7617], ["As", "2b", 0.25, 0.75, 0.4566], ["O", "2a", 0.25, 0.25, 0.883], ["O", "4e", 0.25, 0.562, 0.5592], ["O", "4f", 0.007, 0.25, 0.6459], ["O", "8g", 0.0055, 0.5683, 0.8348]], "relaxed_in": "r²SCAN", "starting_structure": "a measured one from the Crystallography Open Database"}, "ground_state": {"method": "r²SCAN", "program": "dft", "energy_above_hull_meV_per_atom": 19, "magnetic_order": "none"}, "notes_on_the_results": {"notes": ["Without the coupling, neither edge is a threefold level that lies clear of the other bands, so no split-off energy is given."]}, "run_times": {"this_property": ["r²SCAN+SOC single point with band energies (26 atoms, 24 k-points, with a search for the band edges over many further k-points): 19 s on 16 vCPUs (AMD EPYC)."]}}